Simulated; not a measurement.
{"material": "amorphous SiO₂/largely crystalline HfO₂ with an oxide layer of 50% Nb and 50% W", "family": "dipole layers between amorphous silica and largely crystalline hafnia", "design": {"dopant": "W", "codopant": "Nb", "share": 50}, "added_cations_1e14_per_cm2": {"Nb": 3.63, "W": 3.63}, "method": "Learned potentials made this structure. NEP89 quenched the two films, and PET-MAD relaxed them, and then, with every mass set to 25 u, melted the middle of the stack at 5000 K, held it at 3200 K for 4.5 ps, cooled it to 1400 K in 9 ps and then to 100 K, and relaxed it. r²SCAN at 500 eV (PAW, Γ point, dipole correction) then relaxed it for up to 12 steps, towards 0.12 eV/Å. Atoms tagged 0 stayed where the potentials put them, and those tagged 2 moved as one body. The undoped stacks' and crystalline oxides' values were calculated beforehand in the DFT code, with the same PAW files. A threshold shift is the vacuum step of a blank, which is the same stack with a layer of HfO₂, less this stack's.", "check_against_measurements": "This method missed its check: for six elements, differences between mean shifts were 0.32 V off, where 0.25 was allowed and predicting no change gives 0.44. That supports a large change's direction, and not its size. The other quantities are unchecked. No measured shift was compared for Nb. No measured shift was compared for W.", "limits": "There is no silicon channel, gate metal or fixed charge, and the layer was put at the interface by hand. The potentials have no explicit long-range electrostatics. PET-MAD's energies favour large dipoles more than r²SCAN's do, so it probably exaggerates differences between layers. The slab's free faces can set its gap. The melt's height is fixed by an assumed volume for each oxide, which the added thickness mostly repeats.", "note": "This is one small glass. Its step scatters from glass to glass by 0.6 to 1.2 V, depending on the layer, so only the mean of many is a prediction. A state's shares are as the DFT code divides it among the atoms, and another division would give other shares.", "zero_of_the_shifts": "The blank only adds HfO₂ to HfO₂, which should shift nothing, yet its vacuum step lies 0.26 ± 0.05 V from that of the stack with no layer, for an unknown cause. So the zero of these shifts is unsure by about that much, and those from the blank were mostly more negative than the measured ones. This layer's mean shift is negative from the blank and positive from the stack with no layer, so the calculation doesn't show which way it moves a threshold.", "threshold_shift_of_all_cells_V": {"mean": -0.251, "standard_error": 0.067, "cells": 125, "mean_from_the_stack_with_no_layer": 0.015}, "r2SCAN": {"vacuum_step_hafnia_less_silica_eV": 0.158, "slab_gap_eV": 2.959, "highest_filled_state_shares": {"Si": 0.0, "O": 0.95, "Hf": 0.05, "W": 0.0, "Nb": 0.0}, "lowest_empty_state_shares": {"Si": 0.01, "O": 0.36, "Hf": 0.02, "W": 0.52, "Nb": 0.09}, "threshold_shift_V": -0.554, "largest_force_left_eV_per_angstrom": 0.095, "dopants": {"Nb": {"effective_coordination_number": 4.84, "oxygen_bond_angstrom": 1.934, "share_of_its_oxygens_on_Si": 0.06, "share_of_its_oxygens_on_Hf": 0.83}, "W": {"effective_coordination_number": 4.73, "oxygen_bond_angstrom": 1.847, "share_of_its_oxygens_on_Si": 0.17, "share_of_its_oxygens_on_Hf": 0.56}}, "Si_O_Si_bridges": 46, "oxygens_on_one_Si": 4, "O_O_bonds": 0}, "structure_from_the_learned_potentials": {"cell_angstrom": [10.5, 10.5, 31.0], "elements": "Si O O Si Si Si Si O O Si Si O Si O O O O O O Si O O Si O O O O Si O Si O Si O O O O O O Si O O O Si O Si O Si Si O Si O Si Si O O Si O O O O O O O Si O Si O O O O O O O O O O Hf O O O O O O Hf Hf O Hf Hf Hf Hf O Hf O O Hf Hf Hf O O O O O O Hf Hf O O O O O O O Hf O O Hf O O O O O Hf O Hf O O O O O O O Hf O Hf O Hf Hf O O O Hf O Hf Hf O W Nb O O O Nb O O O O O O O Nb O O O O W O W Nb O O O O W O O", "tags": "111001111100101010001101100110101000101010111000011100101001101101110101111211211211111112111211211121221121112122111221211122121221121121112211111111111111111111111111111111", "positions_angstrom": [[8.852, 0.948, 13.347], [4.229, 2.619, 12.608], [3.443, 8.693, 11.83], [3.596, 3.694, 6.495], [5.059, 10.08, 8.314], [7.508, 4.742, 11.975], [1.831, 5.398, 12.607], [9.041, 10.383, 12.161], [9.985, 2.072, 13.091], [2.104, 9.533, 12.277], [6.963, 6.134, 8.082], [6.933, 4.547, 8.372], [9.791, 9.619, 10.945], [4.485, 0.013, 5.104], [6.007, 4.568, 12.547], [4.47, 0.942, 7.618], [2.382, 0.632, 12.119], [0.477, 1.61, 7.762], [4.698, 9.013, 7.167], [1.615, 8.083, 6.953], [4.294, 4.376, 10.578], [10.239, 5.796, 9.235], [4.222, 6.594, 6.447], [10.262, 3.747, 11.021], [7.69, 3.76, 10.694], [10.227, 4.294, 7.104], [6.672, 10.283, 8.481], [4.814, 9.314, 11.209], [3.816, 1.968, 18.698], [5.058, 1.201, 6.101], [8.674, 4.338, 13.024], [3.952, 9.093, 5.703], [9.996, 0.005, 9.604], [4.401, 7.62, 5.167], [2.312, 8.982, 5.744], [0.42, 6.954, 6.881], [9.702, 2.496, 16.311], [8.428, 6.353, 7.379], [4.297, 3.158, 9.49], [5.656, 6.439, 7.19], [0.771, 9.143, 11.446], [4.059, 3.789, 8.042], [3.717, 1.394, 11.639], [3.375, 1.993, 10.163], [7.166, 3.236, 9.264], [4.502, 2.638, 5.65], [7.608, 0.792, 7.582], [0.862, 3.185, 7.579], [8.03, 2.126, 8.453], [7.392, 7.606, 10.776], [3.402, 5.096, 12.961], [0.626, 4.717, 10.066], [9.959, 5.845, 7.62], [2.048, 3.235, 6.478], [8.78, 8.402, 10.598], [10.395, 0.1, 8.015], [6.841, 7.101, 9.353], [1.39, 3.783, 9.005], [3.802, 5.15, 5.846], [4.432, 9.493, 9.645], [4.954, 0.348, 11.732], [8.996, 0.065, 7.153], [2.161, 1.346, 16.654], [4.499, 4.192, 12.171], [0.916, 9.347, 7.754], [10.067, 3.595, 12.629], [5.765, 2.488, 9.534], [6.164, 8.464, 11.439], [6.688, 1.162, 6.266], [1.703, 5.463, 10.999], [2.917, 7.122, 7.362], [7.708, 6.305, 11.666], [0.998, 8.181, 21.471], [1.289, 3.704, 21.328], [6.51, 8.448, 21.908], [6.72, 0.271, 25.896], [4.519, 7.927, 18.268], [3.187, 3.834, 16.171], [8.649, 6.047, 24.256], [7.084, 1.349, 16.354], [8.073, 7.143, 19.416], [9.914, 4.007, 23.514], [3.837, 10.474, 21.866], [5.387, 0.962, 17.738], [1.588, 6.615, 17.754], [4.071, 2.683, 21.525], [2.587, 9.096, 20.778], [5.132, 6.888, 21.336], [0.212, 2.379, 22.566], [5.247, 5.847, 24.765], [5.561, 6.618, 19.35], [5.55, 2.354, 23.008], [3.53, 7.714, 22.324], [3.56, 9.438, 24.724], [4.518, 5.308, 15.739], [10.286, 5.936, 22.965], [7.586, 7.625, 23.55], [4.578, 8.705, 20.242], [3.59, 6.452, 17.27], [6.232, 10.441, 19.181], [6.632, 4.848, 25.739], [10.265, 8.578, 15.049], [0.352, 7.548, 24.02], [5.48, 9.89, 24.705], [9.792, 7.506, 20.196], [3.409, 4.342, 18.87], [7.393, 2.714, 23.806], [6.136, 6.146, 22.958], [6.402, 1.799, 21.141], [1.08, 0.612, 21.676], [1.971, 2.51, 23.64], [9.106, 7.63, 22.179], [2.724, 0.582, 23.468], [6.045, 7.918, 24.876], [2.59, 7.965, 19.028], [7.233, 5.618, 18.519], [9.685, 5.498, 21.102], [6.365, 0.303, 23.088], [4.605, 4.134, 23.742], [0.792, 6.188, 19.525], [3.493, 6.578, 25.268], [2.882, 4.186, 22.546], [8.611, 1.297, 18.568], [5.812, 10.165, 21.11], [8.528, 9.304, 24.167], [9.872, 0.839, 23.611], [8.37, 9.339, 16.913], [8.884, 2.434, 25.845], [7.964, 7.77, 14.782], [1.82, 5.673, 23.233], [4.44, 1.324, 24.292], [10.4, 0.73, 19.713], [5.785, 8.389, 16.711], [8.162, 0.963, 24.726], [2.003, 8.612, 16.441], [10.21, 9.362, 22.798], [8.286, 4.09, 24.941], [9.537, 9.66, 20.633], [10.376, 7.98, 18.031], [0.022, 0.154, 17.515], [2.443, 7.706, 24.023], [1.438, 9.637, 23.772], [7.693, 2.654, 19.799], [0.151, 4.27, 19.672], [4.658, 1.068, 15.734], [9.051, 0.971, 16.656], [5.985, 1.842, 14.772], [8.727, 4.186, 18.893], [1.732, 10.329, 19.331], [6.45, 4.362, 20.211], [2.389, 3.081, 17.668], [1.952, 9.235, 13.857], [9.097, 0.38, 14.864], [5.361, 6.749, 14.403], [0.909, 4.241, 13.271], [0.482, 6.53, 15.989], [3.937, 9.95, 17.783], [2.888, 6.632, 14.972], [2.078, 10.199, 17.438], [6.089, 2.731, 18.495], [0.921, 2.429, 18.94], [5.966, 5.362, 17.0], [9.497, 2.323, 20.839], [1.453, 7.642, 14.74], [1.148, 6.789, 13.105], [6.261, 8.185, 14.981], [4.693, 3.506, 19.877], [4.048, 5.156, 21.169], [5.614, 3.58, 14.957], [8.418, 6.373, 16.917], [5.919, 9.687, 14.16], [9.29, 7.877, 16.493], [7.358, 1.576, 13.404], [1.129, 4.568, 17.749]]}, "structure_after_r2SCAN": {"cell_angstrom": [10.5, 10.5, 31.0], "elements": "Si O O Si Si Si Si O O Si Si O Si O O O O O O Si O O Si O O O O Si O Si O Si O O O O O O Si O O O Si O Si O Si Si O Si O Si Si O O Si O O O O O O O Si O Si O O O O O O O O O O Hf O O O O O O Hf Hf O Hf Hf Hf Hf O Hf O O Hf Hf Hf O O O O O O Hf Hf O O O O O O O Hf O O Hf O O O O O Hf O Hf O O O O O O O Hf O Hf O Hf Hf O O O Hf O Hf Hf O W Nb O O O Nb O O O O O O O Nb O O O O W O W Nb O O O O W O O", "tags": "111001111100101010001101100110101000101010111000011100101001101101110101111211211211111112111211211121221121112122111221211122121221121121112211111111111111111111111111111111", "positions_angstrom": [[8.869, 1.036, 13.479], [4.209, 2.702, 12.626], [3.414, 8.77, 11.855], [3.596, 3.694, 6.495], [5.059, 10.08, 8.314], [7.512, 4.788, 11.979], [1.84, 5.494, 12.619], [9.047, 10.514, 12.235], [9.994, 2.167, 13.209], [2.091, 9.604, 12.357], [6.963, 6.134, 8.082], [6.933, 4.547, 8.372], [9.769, 9.717, 11.014], [4.485, 0.013, 5.104], [6.022, 4.612, 12.586], [4.47, 0.942, 7.618], [2.393, 0.701, 12.198], [0.477, 1.61, 7.762], [4.698, 9.013, 7.167], [1.615, 8.083, 6.953], [4.332, 4.425, 10.58], [10.232, 5.784, 9.234], [4.222, 6.594, 6.447], [10.298, 3.742, 11.049], [7.689, 3.785, 10.704], [10.227, 4.294, 7.104], [6.672, 10.283, 8.481], [4.785, 9.372, 11.22], [3.799, 2.061, 18.934], [5.058, 1.201, 6.101], [8.7, 4.426, 13.014], [3.952, 9.093, 5.703], [10.0, 0.022, 9.615], [4.401, 7.62, 5.167], [2.312, 8.982, 5.744], [0.42, 6.954, 6.881], [9.706, 2.591, 16.493], [8.428, 6.353, 7.379], [4.306, 3.194, 9.508], [5.656, 6.439, 7.19], [0.743, 9.243, 11.535], [4.059, 3.789, 8.042], [3.715, 1.459, 11.68], [3.37, 2.049, 10.197], [7.169, 3.241, 9.276], [4.502, 2.638, 5.65], [7.608, 0.792, 7.582], [0.862, 3.185, 7.579], [8.03, 2.126, 8.453], [7.374, 7.66, 10.777], [3.417, 5.203, 12.943], [0.634, 4.724, 10.078], [9.959, 5.845, 7.62], [2.048, 3.235, 6.478], [8.738, 8.508, 10.675], [10.395, 0.1, 8.015], [6.872, 7.135, 9.335], [1.39, 3.783, 9.005], [3.802, 5.15, 5.846], [4.41, 9.537, 9.65], [4.95, 0.406, 11.736], [8.996, 0.065, 7.153], [2.165, 1.419, 16.889], [4.51, 4.266, 12.188], [0.916, 9.347, 7.754], [10.091, 3.66, 12.666], [5.765, 2.5, 9.54], [6.123, 8.496, 11.423], [6.688, 1.162, 6.266], [1.678, 5.528, 11.007], [2.917, 7.122, 7.362], [7.69, 6.349, 11.647], [0.941, 8.292, 21.645], [1.216, 3.842, 21.52], [6.429, 8.571, 22.104], [6.648, 0.395, 26.083], [4.499, 8.036, 18.436], [3.2, 3.905, 16.403], [8.578, 6.172, 24.443], [7.086, 1.444, 16.507], [8.061, 7.274, 19.533], [9.842, 4.131, 23.702], [3.765, 10.572, 22.052], [5.361, 1.067, 17.916], [1.571, 6.699, 17.91], [3.985, 2.783, 21.739], [2.539, 9.186, 20.953], [5.074, 7.0, 21.521], [0.137, 2.506, 22.757], [5.175, 5.972, 24.952], [5.541, 6.736, 19.53], [5.476, 2.494, 23.215], [3.469, 7.821, 22.505], [3.488, 9.563, 24.911], [4.5, 5.383, 15.92], [10.214, 6.058, 23.157], [7.514, 7.75, 23.737], [4.533, 8.819, 20.413], [3.583, 6.562, 17.431], [6.201, 10.586, 19.387], [6.56, 4.973, 25.927], [10.227, 8.571, 15.088], [0.28, 7.672, 24.207], [5.408, 10.014, 24.892], [9.745, 7.637, 20.381], [3.392, 4.447, 19.081], [7.322, 2.838, 23.993], [6.06, 6.266, 23.141], [6.308, 1.953, 21.324], [1.03, 0.771, 21.86], [1.9, 2.635, 23.828], [9.03, 7.753, 22.359], [2.652, 0.706, 23.655], [5.973, 8.042, 25.063], [2.558, 8.076, 19.171], [7.206, 5.734, 18.695], [9.639, 5.64, 21.277], [6.293, 0.427, 23.276], [4.534, 4.258, 23.93], [0.722, 6.325, 19.672], [3.421, 6.703, 25.455], [2.804, 4.31, 22.743], [8.587, 1.403, 18.72], [5.739, 10.284, 21.311], [8.456, 9.429, 24.354], [9.8, 0.963, 23.798], [8.39, 9.438, 17.043], [8.812, 2.559, 26.032], [7.882, 7.886, 14.946], [1.748, 5.798, 23.42], [4.368, 1.449, 24.479], [10.374, 0.85, 19.903], [5.763, 8.556, 16.878], [8.09, 1.087, 24.913], [2.004, 8.721, 16.513], [10.134, 9.481, 23.006], [8.214, 4.214, 25.128], [9.5, 9.782, 20.815], [10.386, 8.104, 18.131], [0.008, 0.252, 17.685], [2.371, 7.83, 24.21], [1.366, 9.762, 23.959], [7.645, 2.741, 19.962], [0.102, 4.403, 19.855], [4.661, 1.161, 15.919], [9.047, 1.063, 16.818], [5.975, 1.915, 14.923], [8.678, 4.284, 19.084], [1.684, 10.412, 19.525], [6.409, 4.469, 20.387], [2.382, 3.165, 17.893], [1.973, 9.29, 13.938], [9.136, 0.487, 15.004], [5.288, 6.849, 14.571], [0.931, 4.328, 13.283], [0.482, 6.617, 16.136], [3.902, 10.058, 17.983], [2.826, 6.624, 15.122], [2.039, 10.259, 17.625], [6.049, 2.842, 18.655], [0.891, 2.54, 19.141], [5.958, 5.484, 17.156], [9.432, 2.429, 21.026], [1.449, 7.708, 14.852], [1.193, 6.877, 13.177], [6.181, 8.294, 15.137], [4.659, 3.594, 20.105], [3.999, 5.261, 21.368], [5.589, 3.656, 15.08], [8.413, 6.468, 17.06], [5.844, 9.777, 14.267], [9.283, 7.958, 16.615], [7.372, 1.657, 13.566], [1.125, 4.664, 17.949]]}, "run_times": ["melt and quench of 2 cells with the learned potential PET-MAD, 64 runs (174 atoms): 2,181 to 5,642 s each on 4 vCPUs (AMD EPYC, Intel Xeon).", "r²SCAN relaxation, 128 runs (174 atoms): 111 to 949 s each on 16 vCPUs (AMD EPYC, Intel Xeon).", "HSE06 single point, 4 runs (174 atoms): 442 to 530 s each on 16 vCPUs (AMD EPYC)."]}